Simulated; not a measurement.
{"formula": "TiNiZn2", "space_group": "I4/mmm", "property": "Bader charges", "method": {"name": "r²SCAN, with Bader's analysis of the density", "program": "our DFT code", "known_error": "In our tests on over 100 crystals, our DFT code's and VASP's mean charges of an element differed by 0.01 e in the median, and by about 0.3 e at most, in perchlorates, where our DFT code's match a calculation with all the electrons."}, "notes": ["Sites are numbered by element in the order of the structure's list, and are given only where an element's atoms differ by 0.05 e or more.", "A Bader charge is not an oxidation state: in a salt it's usually smaller, and in an alloy it also counts how the atoms share the space.", "Our own script averages the atoms' charges, and gives any maximum of the density on a bond between two like atoms of a non-metal or metalloid to those atoms.", "Electrons between the atoms, as in an electride, count as an atom's unless the density has a maximum there."], "caution": "The crystal's structure or ground state is in some doubt; see the notes after the results.", "values": {"mean_charges_e": {"Ti": 1.32, "Ni": -0.81, "Zn": -0.25}, "charges_of_unlike_sites_e": {"Zn1": -0.49, "Zn2": -0.02}, "mean_basin_volumes_Å3": {"Ti": 10.3, "Ni": 14.4, "Zn": 14.5}}, "structure": {"cell": {"a": 4.25, "c": 11.876}, "sites": [["Ti", "4e", 0, 0, 0.14], ["Ni", "4d", 0, 0.5, 0.25], ["Zn", "4c", 0, 0.5, 0], ["Zn", "4e", 0, 0, 0.3687]], "relaxed_in": "r²SCAN", "starting_structure": "a calculated one from the Alexandria database"}, "ground_state": {"method": "r²SCAN", "program": "our DFT code", "energy_above_hull_meV_per_atom": 29, "magnetic_order": "none"}, "notes_on_the_results": {"notes": ["The remaining notes are on the crystal's structure and ground state.", "Another structure of this formula, one from OQMD in space group F-43m, lies 8 meV per atom below the crystal."]}, "run_times": {"this_property": ["Our DFT code, r²SCAN single point with Bader charges (8 atoms, 864 k-points): 27 s on 4 vCPUs (AMD EPYC)."]}}